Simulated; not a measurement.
{"formula": "Cs2MnGaH6", "space_group": "P-3m1", "property": "refractive index and optical absorption", "method": {"name": "r²SCAN by independent particles, moved to HSE06's gap, without excitons, local fields, phonons or spin–orbit coupling", "program": "dft", "known_error": "In our tests on 54 crystals with direct gaps over 1.2 eV, it missed the refractive index measured below the gap by 3% on average, while Abbe numbers were about a quarter too high, and absorption near the edge was often only half the measured."}, "notes": ["The onsets share the error of HSE06's gap. In our tests on eight compounds of Cr, Fe, Co or Ni without moments, HSE06's gap was always wider than the measured one, by 0.5 to 2.3 eV, about as much as it lay above plain r²SCAN's.", "The remaining notes are on the crystal's structure and ground state.", "The gap in r²SCAN is typically 20 to 30% too narrow, by our tests."], "values": {"refractive_index_at_long_wavelengths": 1.96, "electronic_permittivity": 3.84, "refractive_index_at_589_nm": 2.04, "refractive_index_at_589_nm_by_polarisation": {"across c": 1.94, "along c": 2.23}, "birefringence_at_long_wavelengths": 0.237, "birefringence_at_589_nm": 0.289, "abbe_number": 15, "onset_of_direct_absorption_at_1_per_μm_eV": 3.13, "onset_above_band_gap_eV": 0.14, "onset_of_direct_absorption_at_10_per_μm_eV": 3.52, "direct_absorption_at_589_nm_per_μm": 0, "efficiency_of_an_ideal_solar_cell_0.5_μm_thick_by_direct_absorption_percent": 3.2}, "structure": {"cell": {"a": 6.356, "c": 4.489}, "sites": [["Cs", "2d", "1/3", "2/3", 0.2768], ["Mn", "1a", 0, 0, 0], ["Ga", "1b", 0, 0, 0.5], ["H", "6i", 0.1276, 0.8724, 0.801]], "relaxed_in": "r²SCAN", "starting_structure": "a calculated one, made by putting other elements into a structure from the Materials Project or the Crystallography Open Database and relaxing it with the learned potential PET-OMat"}, "ground_state": {"method": "r²SCAN", "program": "dft", "energy_above_hull_meV_per_atom": 64, "magnetic_order": "none"}, "notes_on_the_results": {"notes": ["Every transition is moved up by 1.32 eV, which makes the least direct gap 3.05 eV, as in HSE06. The band gap in HSE06 is 3.00 eV, and without phonons nothing is absorbed between the two.", "The transition across r²SCAN's least direct gap, at M, is forbidden or nearly so: its Kane energy 2|p|²/m is under 0.01 eV. No transition at that point up to 3.0 eV higher has a mean Kane energy of 1 eV.", "Up to 10 eV, the mean ε₂, smoothed by 0.1 eV, has 6 peaks, of which the lowest in energy and the most prominent are 2.4 at 3.7 eV, 3.2 at 5.2 eV, 6.2 at 6.7 eV and 6.1 at 8.8 eV.", "Sunlight (AM1.5G) offers 1.9 mA/cm² above the band gap of 3.00 eV, of which a film 500 nm thick on a mirror, with no reflection at its front, absorbs 1.3 by direct transitions. With only the radiative loss of a perfect absorber with that gap, a film's efficiency would be 3.2%."]}, "run_times": {"this_property": ["HSE06 single point with band energies (10 atoms, 60 k-points, bands at 4 k-points): 22 s on 16 vCPUs (Intel Xeon).", "r²SCAN single point with independent-particle optics (10 atoms, 144 k-points, 64 bands, k·p interpolation between the k-points): 35 s on 4 vCPUs (Intel Xeon).", "r²SCAN single point with independent-particle optics (10 atoms, 144 k-points, 1 k-point for the optics, 21 empty bands): 15 s on 4 vCPUs (Intel Xeon).", "Together these used 9.2 vCPU-minutes."]}}